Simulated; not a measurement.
{"formula": "MnIr3Al4", "space_group": "Pmmm", "property": "surface energy and work function", "of": {"face": "(0 1 1)", "terminations": ["MnAl, with IrAl at 0.95 Å beneath it as cut", "IrAl, with IrAl at 0.94 Å and IrAl at 1.89 Å beneath it as cut"]}, "method": {"name": "r²SCAN on a slab", "program": "dft", "known_error": "In our r²SCAN tests on four faces of Fe and Ni, work functions were 0.25 to 1.0 eV too low, and Fe's mean surface energy matched measurement; other magnets' are untested."}, "notes": ["The slab was started in the crystal's magnetic order, and no other was tried at the face.", "The surface stress is rough: in our test on one face of a metal, it went from 0.8 to 1.9 N/m with the mesh and the thickness.", "The moments are sizes, for each element's outermost atoms, however deep those lie. Each is within a sphere whose radius is about 0.4 of its atom's shortest bond, so a change in that bond at the face changes the value by that alone.", "The cut breaks 28.2 Ir–Al (2.59 to 2.61 Å), 14.1 Al–Al (3.00 to 3.01 Å), 14.1 Mn–Al (2.59 to 2.61 Å), 7.0 Ir–Ir (3.01 Å) and 7.0 Mn–Ir (2.99 Å) bonds per nm², for the two new faces together.", "The slab's two sides differ, so its energy and stress are their means, and any pair of numbers is in the order of the terminations.", "The slab is bare and stoichiometric. A learned potential (PET-OMat) chose its cut and starting positions, from which r²SCAN relaxed it, with its middle held. A reconstruction may have been missed, and no other thickness was tried.", "The values leave out spin–orbit coupling.", "The remaining notes are on the crystal's structure and ground state.", "r²SCAN can give a metal moments that are too large, or that the real one lacks, and can choose the wrong order."], "structure": {"cell": {"a": 2.989, "b": 4.235, "c": 8.507}, "sites": [["Mn", "1a", 0, 0, 0], ["Ir", "1c", 0, 0, 0.5], ["Ir", "2r", 0, 0.5, 0.2488], ["Al", "1f", 0.5, 0.5, 0], ["Al", "1h", 0.5, 0.5, 0.5], ["Al", "2s", 0.5, 0, 0.2508]], "relaxed_in": "r²SCAN", "starting_structure": "a calculated one from the Alexandria database", "slab": {"atoms": 24, "thickness_A": 11.4, "surface_cell": {"a": 2.99, "b": 9.5, "gamma": 90.0}}}, "values": {"mean_surface_energy_J_per_m2": 2.09, "work_function_eV": [3.81, 4.21], "mean_tensile_surface_stress_averaged_over_directions_N_per_m": 2.0, "outer_atoms_move_out_from_slab_middle_A": [{"Mn": 0.18, "Al": -0.14}, {"Ir": -0.29, "Al": -0.11}], "moment_within_spheres_of_topmost_atoms_μB": [{"Mn": 4.06}, {"Mn": 3.41}], "their_moment_within_spheres_in_the_crystal_μB": [{"Mn": 3.1}, {"Mn": 3.1}]}, "ground_state": {"method": "r²SCAN", "program": "dft", "energy_above_hull_meV_per_atom": 59, "magnetic_order": "ferromagnetic"}, "notes_on_the_results": {"notes": ["Another cut of this face gives 2.13 J/m², as the mean of its two sides."]}, "run_times": {"this_property": ["The learned potential PET-OMat, first guess at the structure, which DFT may not use (8 atoms): 16 s on 4 vCPUs (AMD EPYC).", "The learned potential PET-OMat, screening and relaxations of candidate slabs, 3 runs (at most 96 atoms): from 34 s (1 face) to 2.4 min (12 faces) on 16 vCPUs (AMD EPYC), summing to 3.7 min.", "r²SCAN relaxation in a fixed cell, 5 runs (spin-polarised, cell with vacuum): from 44 s (16 atoms, 117 k-points, 6 steps) to 3.6 min (48 atoms, 26 k-points, 6 steps) on 16 vCPUs, summing to 7.6 min.", "r²SCAN single point, 9 runs (spin-polarised): from 13 s (8 atoms, 2,128 k-points) to 3.0 min (48 atoms, 57 k-points, cell with vacuum) on 16 vCPUs, summing to 8.7 min.", "Together these used 5.4 vCPU-hours.", "These runs were for 5 cuts of its faces together."]}}